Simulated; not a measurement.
{"formula": "Hf3Fe5P4", "space_group": "Pm", "property": "altermagnetism and spin splitting", "method": {"name": "r²SCAN", "program": "dft", "known_error": "Its classing of a given order agreed with a second analysis for all 137 antiferromagnets in our tests, so it is as sure as the calculated order and structure."}, "notes": ["The values leave out spin–orbit coupling.", "The remaining notes are on the crystal's structure and ground state.", "r²SCAN puts the magnetic metals Cr, Fe and Co too low in energy beside many of their compounds, so one that has been made can seem unstable, most of all where that element is among its competing phases.", "In square sheets of Fe in tetrahedra, r²SCAN gives moments that are too large, and often a gap. Real crystals with such sheets are mostly metals, with smaller moments or, as in FeSe and LiFeAs, no magnetic order.", "r²SCAN can give a metal moments that are too large, or that the real one lacks, and can choose the wrong order."], "values": {"is_altermagnet": false, "largest_spin_moment_within_a_sphere_μB": 2.83}, "structure": {"cell": {"a": 6.18, "b": 3.639, "c": 7.111, "beta": 92.14}, "sites": [["Hf", "1a", 0, 0, 0], ["Hf", "1a", 0.4907, 0, 0.8467], ["Hf", "1b", 0.548, 0.5, 0.4812], ["Fe", "1a", 0.3807, 0, 0.2245], ["Fe", "1a", 0.8869, 0, 0.6022], ["Fe", "1b", 0.0505, 0.5, 0.33], ["Fe", "1b", 0.1589, 0.5, 0.7215], ["Fe", "1b", 0.6712, 0.5, 0.1121], ["P", "1a", 0.2444, 0, 0.5198], ["P", "1a", 0.7509, 0, 0.2873], ["P", "1b", 0.3047, 0.5, 0.0612], ["P", "1b", 0.7892, 0.5, 0.8029]], "relaxed_in": "r²SCAN", "starting_structure": "a guess, made by putting other elements into another crystal's structure, and relaxing or resizing it with learned potentials"}, "ground_state": {"method": "r²SCAN", "program": "dft", "energy_above_hull_meV_per_atom": 46, "magnetic_order": "antiferromagnetic"}, "notes_on_the_results": {"notes": ["In the calculated order, spins are parallel out to 2.60 Å, and opposed in all of the Fe1–Fe5 pairs at 2.70 Å and in all of the Fe3–Fe5 pairs at 2.76 Å. An element's sites are numbered as they come in the structure. The real crystal's pattern can be another.", "It isn't an altermagnet, since a translation takes one spin's atoms to the other's, which makes the two spins' bands the same at every k-point. None of the orders that were searched is one.", "The remaining notes are on the crystal's structure and ground state.", "Against the structure on which the magnetic orders were first compared, the lowest one's relaxation shifts atoms by up to 0.06 Å."]}}